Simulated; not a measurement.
{"formula": "La6Si2Te3S", "space_group": "C2/m", "property": "optical response and colour of a metal", "method": {"name": "r²SCAN+rVV10", "program": "dft", "known_error": "In our tests on 21 metals, its reflectance near 633 nm missed the measured one by 4 percentage points in the median, but by 19 to 28 in copper, TiN and AuAl₂, and in an earlier test by 38 in VN."}, "notes": ["The spectrum is that of independent particles, without local fields or spin–orbit coupling. The free electrons' damping isn't calculated, but taken as 0.1 eV. The transitions between bands are smeared by 0.1 eV, and their lifetimes, which would smooth peaks and dips, are left out.", "A reflectance is a flat surface's at normal incidence, and the colour is that of its mirror reflection in daylight. They and ε are means over polarisations. The film is free-standing and has that mean ε, and the sunlight is AM1.5G. The sphere is far smaller than the wavelength, and a value for a range is a mean over photon energy. The dip is the lowest clear local minimum from 390 to 750 nm, and its place is only rough.", "r²SCAN+rVV10 misplaces the f levels of La, so the transitions from or to them are unreliable.", "The lowest plasmon is taken as the first energy at which ε₁ rises through zero with an ε₂ under 2, or under 5 if that zero is sharp. The strongest peak of energy loss can lie far higher. Over 8 eV ε₁ often grazes zero, so the plasmon can be many eV wide, and another zero could have counted. Its energy hasn't been tested against measurement."], "structure": {"cell": {"a": 19.575, "b": 4.419, "c": 8.999, "beta": 105.12}, "sites": [["La", "4i", 0.1613, 0, 0.599], ["La", "4i", 0.1725, 0, 0.0683], ["La", "4i", 0.4927, 0, 0.2643], ["Si", "4i", 0.3357, 0, 0.1713], ["Te", "2a", 0, 0, 0], ["Te", "4i", 0.3343, 0, 0.6662], ["S", "2c", 0, 0, 0.5]], "relaxed_in": "r²SCAN+rVV10", "starting_structure": "a calculated one from the Alexandria database"}, "values": {"unscreened_plasma_energy_of_free_electrons_eV": 3.1, "least_unscreened_plasma_energy_over_polarisations_eV": 2.66, "polarisation_of_plasmon_and_onset": "in the direction in which the crystal conducts best", "lowest_plasmon_eV": 13.67, "interband_onset_eV": null, "reflectance_percent": {"450 nm": 30, "550 nm": 29, "633 nm": 28, "650 nm": 28}, "permittivity_at_633_nm": {"ε1": 5.2, "ε2": 6.3}, "dip_in_reflectance": {"wavelength_nm": 620, "reflectance_percent": 28}, "interband_ε2": {"0.5 eV": 5.5, "0.75 eV": 3.5, "1 eV": 4.4, "1.25 eV": 8.2, "1.5 eV": 8.8, "2 eV": 6.2, "3 eV": 7.8, "5 eV": 8.5}, "colour_CIELAB": {"L*": 61, "a*": -1, "b*": -3, "C*": 3}, "sunlight_absorbed_by_an_opaque_piece_percent": 66, "daylight_through_a_10_nm_film_percent": 52, "width_of_hyperbolic_range_eV": 0.0, "absorption_of_a_small_sphere_in_water_um2_per_um3": {"400 to 700 nm": 14, "700 to 1350 nm": 8.6}, "mean_interband_ε2_from_800_to_2500_nm": 5.8}, "ground_state": {"method": "r²SCAN+rVV10", "program": "dft", "energy_above_hull_meV_per_atom": 19, "magnetic_order": "none"}, "notes_on_the_results": {"notes": ["The free electrons' plasma energy is 3.10 eV (3.4 along b, 3.2 at 45° from a and 2.7 at 30° from c). The plasmon is given for light polarised in the direction in which the crystal conducts best. That polarisation's ε₁ first rises through zero at 0.91 eV, but with an ε₂ of 4.4 that is too damped to count as a plasmon. With such a loss a zero counts only if its width is under a fifth of its energy, and this one's width is 0.21 eV, which depends on the assumed damping. The lowest zero that is sharp, or has little loss, is the plasmon at 13.67 eV.", "Up to 8 eV, the mean ε₂ of the transitions between bands has local peaks of 9.1 at 1.4 eV, 7.8 at 3.0 eV and 9.2 at 4.5 eV. For light polarised in the direction in which the crystal conducts best, the ε₂ of the transitions between bands is already over 1 at 0.3 eV, the lowest energy that is looked at, so no onset is given. A clear window, in which it stays under 1 just above the plasmon, is looked for only where the plasmon lies under 5 eV.", "At 633 nm, depending on the polarisation, the reflectance runs from 24 to 32%, a contrast of 8 points.", "Between 0.5 and 5 eV, a small sphere of it in water absorbs with its most prominent peak at 0.85 eV, where its cross-section for each volume is 17 μm² per μm³ and ε is −3.8 + 4.0i for the polarisation that absorbs most. By 5 eV that cross-section has risen further, to 44. The sphere's plasmon needs ε₁ near −3.5 and a small ε₂.", "From 5.21 eV to 6.51 eV, ε₁ is negative for one polarisation and positive for another, and that is the widest of several such stretches. But to count as hyperbolic it has to be larger in size than ε₂ in both, and no such range is 0.05 eV wide. Within that stretch it comes nearest at 6.20 eV, where ε is −0.84 + 7.2i along b and 0.83 + 6.8i at 37° from a."]}, "run_times": {"this_property": ["r²SCAN+rVV10 single point with independent-particle optics (12 atoms, 160 k-points, 80-point k-mesh for the optics, 238 bands, k·p interpolation between the k-points): 1.7 min on 16 vCPUs (AMD EPYC)."]}}